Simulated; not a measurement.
{"formula": "Ca3Pd2Sn3", "space_group": "C2/m", "property": "relaxed structure and formation energy", "method": {"name": "r²SCAN", "program": "dft", "known_error": "On alloys and other crystals with few anions or none in our tests, it missed measured formation enthalpies by 0.05 eV per atom and volumes by 1.5% on average. Its competing phases and elements may have used any of our builds. Put on one zero, their energies agreed within 0.13 meV per atom in nine of ten, but about one magnetic run in fifty ended in another state."}, "notes": ["A learned potential took the relaxation's first steps, and DFT finished it. No distortion of lower symmetry was looked for, except any that an order of spins or orbitals brings, so the crystal may be unstable against one.", "The values with spin–orbit coupling rest on a further run, with no atom moved. All the others leave it out.", "The hull is built from a list of measured and predicted phases of these elements, in the same method. Most of those were relaxed by a learned potential and then loosely by DFT, which in a few left the potential's cell as it was.", "In our tests the cohesive energies of 22 transition metals missed by 0.4 eV per atom on average, and a compound carries its elements' errors in proportion.", "The states at the Fermi level are averaged over about 0.1 eV.", "A label such as Ca1 counts that element's sites, in the structure's order.", "The formation energy is relative to fcc Ca, fcc Pd (ferromagnetic in r²SCAN, unlike the real metal; the moments lower that metal by about 10 meV per Pd atom) and grey Sn.", "Our list of phases has no other structure of this formula, so none was compared.", "r²SCAN puts grey tin, the reference for Sn, about 0.1 eV per atom too far below white tin, the metal (against the real difference in Mehl et al., arXiv:2010.07168). So a metal's formation energy can be about 0.1 eV too high for each Sn atom, as our fit to measured intermetallics also finds, with a wide scatter. That changes its energy above the hull only where elemental Sn is a competing phase."], "values": {"formation_energy_eV_per_atom": -0.744, "energy_above_hull_meV_per_atom": 78, "cohesive_energy_eV_per_atom": 3.77, "band_gap_eV": 0.0, "states_at_fermi_level_per_eV_per_atom": 0.44, "unenhanced_sommerfeld_coefficient_mJ_per_K2_per_mol_of_atoms": 1.03, "density_g_per_cm3": 5.73, "volume_Å3_per_atom": 24.98, "magnetic_order": "none", "formation_energy_with_spin_orbit_eV_per_atom": -0.742, "band_gap_with_spin_orbit_eV": 0.0, "states_at_fermi_level_with_spin_orbit_per_eV_per_atom": 0.44, "dimensions_of_bonding": 3, "is_polar": false, "nearest_neighbours_Å": {"Pd–Sn": 2.66, "Ca–Pd": 2.77, "Ca–Sn": 3.24}, "neighbours": {"Ca1": "8 Sn (4 at 3.24 and 4 at 3.52 Å), 2 Pd at 3.55 Å and 4 Ca (2 at 3.60 and 2 at 3.71 Å)", "Ca2": "4 Pd (1 at 2.77, 1 at 2.88 and 2 at 3.34 Å, the nearest two 138° apart), 7 Sn at 3.44 to 3.57 Å and 2 Ca at 3.60 and 3.71 Å", "Pd": "3 Sn (2 at 2.66 and 1 at 2.77 Å), 5 Ca (2 at 2.77 to 2.88 and 3 at 3.34 to 3.55 Å) and 2 Pd at 2.89 Å", "Sn1": "8 Ca (4 at 3.44 and 4 at 3.52 Å) and 4 Sn (2 at 3.46 and 2 at 3.48 Å) [cuboctahedron]", "Sn2": "3 Pd (2 at 2.66 and 1 at 2.77 Å), 7 Ca at 3.24 to 3.57 Å and 2 Sn at 3.46 and 3.48 Å"}, "lowest_mixture_of_other_formulas": [{"formula": "CaPdSn", "space_group": "Pnma", "share_of_atoms": 0.562, "formation_energy_eV_per_atom": -0.843, "structure_is_from": "the Materials Project"}, {"formula": "Ca3PdSn3", "space_group": "C2/m", "share_of_atoms": 0.438, "formation_energy_eV_per_atom": -0.795, "structure_is_from": "Alexandria"}], "energy_above_that_mixture_meV_per_atom": 78}, "structure": {"cell": {"a": 16.61, "b": 4.65, "c": 5.276, "beta": 101.28}, "sites": [["Ca", "2a", 0, 0, 0], ["Ca", "4i", 0.1553, 0, 0.5821], ["Pd", "4i", 0.2175, 0, 0.1085], ["Sn", "2d", 0, 0.5, 0.5], ["Sn", "4i", 0.3612, 0, 0.9169]], "relaxed_in": "r²SCAN", "before_relaxation": {"source": "a calculated one from the Alexandria database", "space_group": "C2/m", "cell": {"a": 16.641, "b": 4.667, "c": 5.334, "beta": 101.57}, "sites": [["Ca", "2a", 0, 0, 0], ["Ca", "4i", 0.1561, 0, 0.5832], ["Pd", "4i", 0.2185, 0, 0.1122], ["Sn", "2d", 0, 0.5, 0.5], ["Sn", "4i", 0.3626, 0, 0.9158]]}}, "notes_on_the_results": {"notes": ["No lower state came from starting with parallel or opposed spins."]}, "run_times": {"relaxation_and_ground_state": ["The learned potential PET-MAD, first guess at the structure, which DFT may not use (8 atoms): 13 s on 4 vCPUs (AMD EPYC).", "r²SCAN single point, 3 runs (8 atoms): from 7 s (196 k-points, light settings) to 18 s (60 k-points, spin-polarised) on 4 vCPUs, summing to 32 s.", "r²SCAN single point, 8 runs: from 11 s (8 atoms, 196 k-points, spin-polarised, light settings) to 29 s (16 atoms, 96 k-points, spin-polarised, light settings) on 16 vCPUs (Intel Xeon), summing to 2.5 min.", "r²SCAN relaxation, 2 runs (8 atoms): 21 s (216 k-points, 6 steps) and 26 s (480 k-points, 4 steps) on 16 vCPUs (Intel Xeon).", "r²SCAN single point with band energies (8 atoms, 240 k-points, bands at 311 k-points): 9 s on 16 vCPUs (AMD EPYC).", "r²SCAN single point with density of states (8 atoms, 100 k-points, 800-point k-mesh for the density of states): 14 s on 16 vCPUs (Intel Xeon).", "r²SCAN+SOC single point with density of states (8 atoms, 100 k-points, 800-point k-mesh for the density of states): 53 s on 16 vCPUs (Intel Xeon).", "Together these used 76 vCPU-minutes."]}}